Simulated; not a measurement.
{"formula": "Pb2InI5", "space_group": "I4/mcm", "property": "refractive index and optical absorption", "method": {"name": "r²SCAN with spin–orbit coupling, by independent particles, with the shift that would give HSE06's gap without the coupling, and without excitons, local fields or phonons", "program": "dft", "known_error": "In our tests it missed 15 measured gaps of compounds of Tl, Pb or Bi by 0.4 eV on average, mostly too low, and eight refractive indices were 4% too high."}, "notes": ["Each transition is smeared by 0.1 eV, which limits how well an onset is placed.", "In our tests on five halides of Tl or Pb, HSE06's gap with the coupling was 0.4 to 1.0 eV narrower than the measured one.", "The remaining notes are on the crystal's structure and ground state.", "Without spin–orbit coupling, the gap in r²SCAN+rVV10 of a halide of Tl or Pb is typically about 10% too narrow.", "With spin–orbit coupling a gap in r²SCAN+rVV10 is usually too narrow, so it needn't be nearer the real one than the gap without."], "caution": "Some of these results are doubtful; see the notes after them.", "values": {"refractive_index_at_long_wavelengths": 2.79, "electronic_permittivity": 7.79, "refractive_index_at_589_nm": 3.35, "refractive_index_at_589_nm_by_polarisation": {"across c": 3.37, "along c": 3.32}, "birefringence_at_long_wavelengths": 0.065, "birefringence_at_589_nm": 0.046, "abbe_number": null, "onset_of_direct_absorption_at_1_per_μm_eV": 2.23, "onset_above_band_gap_eV": 0.23, "onset_of_direct_absorption_at_10_per_μm_eV": 2.46, "direct_absorption_at_589_nm_per_μm": 0.053, "efficiency_of_an_ideal_solar_cell_0.5_μm_thick_by_direct_absorption_percent": 16.4}, "structure": {"cell": {"a": 8.856, "c": 15.089}, "sites": [["Pb", "8h", 0.1605, 0.6605, 0], ["In", "4a", 0, 0, 0.25], ["I", "4c", 0, 0, 0], ["I", "16l", 0.1565, 0.6565, 0.3575]], "relaxed_in": "r²SCAN+rVV10", "starting_structure": "a calculated one from the Materials Project"}, "ground_state": {"method": "r²SCAN+rVV10", "program": "dft", "energy_above_hull_meV_per_atom": 16, "magnetic_order": "none"}, "notes_on_the_results": {"notes": ["Every transition is moved up by 0.34 eV, which without the coupling would make the least direct gap 2.44 eV, as in HSE06. The coupling narrows r²SCAN's least direct gap by 0.41 eV, to 1.69 eV, which the shift makes 2.04 eV. It narrows r²SCAN's band gap by 0.42 eV, and the same change turns the 2.41 eV in HSE06 into 1.99 eV.", "The absorption at 589 nm is rough: near that height above the edge, a sum on this k-mesh without the coupling is up to 40% off the converged absorption. The absorption that is given below without the coupling is the converged one.", "The polarisations' onsets lie close together: their spread, from where one reaches 1 per μm to where all do, is 0.02 eV.", "Up to 9 eV, the mean ε₂, smoothed by 0.1 eV, has peaks of 11 at 4.2 eV and 4.7 at 8.4 eV.", "Light of 589 nm lies above the direct gap, so the index there is the real part of a complex one, which we haven't tested and which can change fast with the wavelength. The mean index rises by 0.6625 from 656 to 486 nm, for an Abbe number of 3.6, which doesn't count, since the crystal absorbs at or near those wavelengths.", "Sunlight (AM1.5G) offers 14.7 mA/cm² above the band gap of 1.99 eV, of which a film 500 nm thick on a mirror, with no reflection at its front, absorbs 10.5. With only the radiative loss of a perfect absorber with that gap, a film's efficiency would be 16.4%.", "Without the coupling, by the same functional and shift, absorption would reach 1 per μm at 2.78 eV, which is 0.37 eV above its band gap of 2.41 eV; the index at 589 nm would be 3.00; a film's efficiency would be 6.7%."]}, "run_times": {"this_property": ["r²SCAN single point, 2 runs (16 atoms): 11 s (16 k-points) and 20 s (75 k-points) on 4 vCPUs (AMD EPYC).", "r²SCAN single point with band energies, 2 runs (16 atoms, 16 k-points): 11 s (bands at 26 k-points) and 15 s (bands at 38 k-points) on 16 vCPUs (AMD EPYC).", "HSE06 single point with band energies (16 atoms, 16 k-points, bands at 3 k-points): 48 s on 16 vCPUs (AMD EPYC).", "r²SCAN+SOC single point with band energies (16 atoms, 16 k-points, with a search for the band edges over many further k-points): 60 s on 16 vCPUs (AMD EPYC).", "r²SCAN+SOC single point with independent-particle optics (16 atoms, 75 k-points, 2,025-point k-mesh for the optics, 200 empty bands): 60 min on 32 vCPUs (AMD EPYC).", "r²SCAN single point with independent-particle optics (16 atoms, 75 k-points, 2,025-point k-mesh for the optics, 100 empty bands): 7.5 min on 16 vCPUs (AMD EPYC).", "r²SCAN single point with independent-particle optics (16 atoms, 32 k-points, 100 empty bands, k·p interpolation between the k-points): 10 min on 4 vCPUs (AMD EPYC).", "Together these used 35 vCPU-hours."]}}